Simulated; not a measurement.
{"formula": "Ba3Zn2In3", "space_group": "Cmcm", "property": "plasma frequency and Fermi velocity", "method": {"name": "r²SCAN", "program": "The DFT code and BoltzTraP2 26.3.1", "known_error": "In our tests on 28 metals, its plasma frequencies missed the measured ones by 13% in the median and were mostly too high, most of all in the magnets Fe and FeSn, at 1.7 and 2.6 times the measured."}, "notes": ["BoltzTraP2 interpolated the bands from 513 irreducible k-points. The sums over the Fermi surface are at 300 K, without spin–orbit coupling. The plasma frequency is Drude's, unscreened. All electrons are taken to have one mean free path λ, which isn't calculated. Correlations that make electrons heavier are left out."], "values": {"plasma_frequency_eV": 2.49, "rms_fermi_velocity_1e5_m_per_s": 3.81, "resistivity_times_mean_free_path_1e-16_ohm_m2": 33.4, "lowest_plasma_frequency_eV": 1.91, "highest_plasma_frequency_eV": 3.29, "resistivity_times_mean_free_path_along_best_axis_1e-16_ohm_m2": 20.2, "resistivity_times_mean_free_path_along_worst_axis_1e-16_ohm_m2": 58.8}, "structure": {"cell": {"a": 4.59, "b": 12.812, "c": 17.752}, "sites": [["Ba", "4c", 0, 0.1663, 0.25], ["Ba", "8f", 0, 0.4606, 0.1043], ["Zn", "8f", 0, 0.2439, 0.6125], ["In", "4c", 0, 0.8747, 0.25], ["In", "8f", 0, 0.1782, 0.0355]], "relaxed_in": "r²SCAN", "starting_structure": "a calculated one from the Alexandria database"}, "ground_state": {"method": "r²SCAN", "program": "dft", "energy_above_hull_meV_per_atom": 42, "magnetic_order": "none"}, "notes_on_the_results": {"notes": ["The plasma frequency is 3.29 eV along a, 2.03 along c and 1.91 along b, with a root mean square of 2.49. On their own k-mesh, these sums have 0.53 states per eV and atom at the Fermi level.", "The resistivity times λ is 20.2 × 10⁻¹⁶ Ω m² along a, 42.9 along c and 58.8 along b, with a harmonic mean of 33.4."]}, "run_times": {"this_property": ["r²SCAN single point with band energies, 7 runs (16 atoms, 108 k-points): from 20 s (bands at 42 k-points) to 69 s (bands at 513 k-points) on 16 vCPUs (AMD EPYC), summing to 5.6 min.", "BoltzTraP2, band interpolation and Boltzmann transport, 4 runs (16 atoms, 10 bands): from 3 s (42 irreducible k-points) to 5 s (513 irreducible k-points) on 4 vCPUs (AMD EPYC), summing to 14 s.", "Together these used 91 vCPU-minutes."]}}